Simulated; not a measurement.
{"formula": "Ba2PdPaO6", "space_group": "P4/mmm", "property": "optical response and colour of a metal", "method": {"name": "r²SCAN", "program": "dft", "known_error": "In our tests on 21 metals, its reflectance near 633 nm missed the measured one by 4 percentage points in the median, but by 19 to 28 in copper, TiN and AuAl₂, and in an earlier test by 38 in VN."}, "notes": ["The spectrum is that of independent particles, without local fields or spin–orbit coupling. The free electrons' damping isn't calculated, but taken as 0.1 eV. The transitions between bands are smeared by 0.1 eV, and their lifetimes, which would smooth peaks and dips, are left out.", "A reflectance is a flat surface's at normal incidence, and the colour is that of its mirror reflection in daylight. They and ε are means over polarisations. The film is free-standing and has that mean ε, and the sunlight is AM1.5G. The sphere is far smaller than the wavelength, and a value for a range is a mean over photon energy. The dip is the lowest clear local minimum from 390 to 750 nm, and its place is only rough.", "Correlation, which makes the electrons of a narrow f band heavier, is left out, so the real plasma energies are probably lower. r²SCAN misplaces the f levels of Pa, so the transitions from or to them are unreliable.", "The lowest plasmon is taken as the first energy at which ε₁ rises through zero with an ε₂ under 2, or under 5 if that zero is sharp. The strongest peak of energy loss can lie far higher.", "The remaining notes are on the crystal's structure and ground state.", "Few compounds of Pa have been made, so a missing competing phase is likelier than usual."], "values": {"unscreened_plasma_energy_of_free_electrons_eV": 3.08, "least_unscreened_plasma_energy_over_polarisations_eV": 0.61, "polarisation_of_plasmon_and_onset": "across c", "lowest_plasmon_eV": 2.12, "interband_onset_eV": 0.49, "width_of_clear_window_above_plasmon_eV": 1.88, "reflectance_percent": {"450 nm": 10, "550 nm": 14, "633 nm": 33, "650 nm": 38}, "permittivity_at_633_nm": {"ε1": 2.0, "ε2": 0.9}, "dip_in_reflectance": {"wavelength_nm": 500, "reflectance_percent": 7}, "interband_ε2": {"0.5 eV": 0.83, "0.75 eV": 4.1, "1 eV": 4.2, "1.25 eV": 3.5, "1.5 eV": 2.5, "2 eV": 0.85, "3 eV": 0.8, "5 eV": 3.7}, "colour_CIELAB": {"L*": 47, "a*": 22, "b*": 17, "C*": 28}, "sunlight_absorbed_by_an_opaque_piece_percent": 64, "daylight_through_a_10_nm_film_percent": 88, "width_of_hyperbolic_range_eV": 0.89, "absorption_of_a_small_sphere_in_water_um2_per_um3": {"400 to 700 nm": 10, "700 to 1350 nm": 23}, "mean_interband_ε2_from_800_to_2500_nm": 3.4}, "structure": {"cell": {"a": 4.321, "c": 8.334}, "sites": [["Ba", "2g", 0, 0, 0.2087], ["Pd", "1c", 0.5, 0.5, 0], ["Pa", "1d", 0.5, 0.5, 0.5], ["O", "2e", 0, 0.5, 0.5], ["O", "2f", 0, 0.5, 0], ["O", "2h", 0.5, 0.5, 0.2447]], "relaxed_in": "r²SCAN", "starting_structure": "a calculated one from the Alexandria database"}, "ground_state": {"method": "r²SCAN", "program": "dft", "energy_above_hull_meV_per_atom": 38, "magnetic_order": "none"}, "notes_on_the_results": {"notes": ["The free electrons' plasma energy is 3.08 eV (3.8 across c and 0.6 along c). The plasmon is given for light polarised across c, where the crystal conducts best. With the transitions between bands, the lowest plasmon lies at 2.12 eV, where that polarisation's ε₁ rises through zero and ε₂, with the free electrons' part, is 1.1. By axis, the lowest plasmons are: 2.12 eV across c and none under 8 eV (a zero at 0.23 eV is too damped) along c.", "Up to 8 eV, the mean ε₂ of the transitions between bands has local peaks of 4.5 at 0.9 eV, 1.2 at 2.2 eV, 3.9 at 4.8 eV and 4.9 at 7.0 eV. For light polarised across c, the ε₂ of the transitions between bands first reaches 1 at 0.49 eV. It stays under 1 from the plasmon up to 4.00 eV, which is a clear window of 1.88 eV.", "At 633 nm, by axis, ε is −0.76 + 1.1i across c and 7.6 + 0.60i along c. Depending on the polarisation, it reflects 38% across c and 22% along c, a contrast of 16 points.", "Between 0.5 and 5 eV, a small sphere of it in water absorbs with its most prominent peak at 1.70 eV, where its cross-section for each volume is 62 μm² per μm³ and ε is −3.0 + 1.8i for the polarisation that absorbs most. The sphere's plasmon needs ε₁ near −3.5 and a small ε₂.", "From 0.3 eV, the lowest energy that is looked at, to 1.19 eV the crystal is hyperbolic: ε₁ is negative for one polarisation and positive for another, and in both larger in size than ε₂. The loss matters least at 0.46 eV, where ε is −53 + 14i across c and 4.5 + 0.37i along c. Its upper end is set by the negative ε₁, and just beyond it ε is −6.1 + 6.1i across c. The next widest such range is from 1.41 to 1.91 eV."]}, "run_times": {"this_property": ["r²SCAN single point with independent-particle optics (10 atoms, 384 k-points, 192-point k-mesh for the optics, 120 bands, k·p interpolation between the k-points): 75 s on 4 vCPUs (Intel Xeon)."]}}